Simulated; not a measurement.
{"material": "amorphous As₂₆Ge₆In₆Se₆₂", "family": "selector and phase-change alloys", "design": {"base": "Se", "second": "In", "second_percent": 6, "third": "Ge", "third_percent": 6, "fourth": "As", "fourth_percent": 26}, "nominal_atomic_percent": {"As": 26.0, "Ge": 6.0, "In": 6.0, "Se": 62.0}, "method": "One cell of this glass, which learned potentials quenched from the melt and DFT then relaxed. One cell's values scatter about the glass's. The melts were cooled under a load, which was chosen to bring six trial glasses near their measured densities. So fast a quench leaves more disorder than a real glass has, and the composition may really crystallise or unmix. VASP then calculated the cells in r²SCAN+rVV10 at one k-point, without spin. A cell counts as relaxed if no force is over 0.15 eV/Å. A learned potential proposes how the ions follow a strain or a field, and directions in which it slides are pinned. That can leave one cell's modulus a fifth too high. The moduli are Voigt's averages, an upper bound. Neighbours are counted within 0.4 Å of the sum of their covalent radii but not across four-membered rings, and their means are over the atoms. The mean bond length averages each kind of bond's median. The formation energy is from the elements' crystals and molecules, whose runs had their own cutoff and k-meshes, with no correction. The electrons' responses are plain r²SCAN's. The spectrum is of independent electrons on a finer mesh, with the empty bands raised by HSE06's shift. Tauc's line is fitted where α is 100,000 to 400,000 per cm. The index is at 1550 nm, from that spectrum alone. The index leaves out the defects' absorption, below the Tauc gap or under 0.25 eV in r²SCAN. A nearly gapless cell's index can be a fifth from the others'.", "check_against_measurements": {"summary": "Against measurements on chalcogenide films and glasses, this method's mean error, and its root-mean-square error in a change, were: density 3% low and 4% (32 cases, and 1 with no value); Young's modulus 14% low and 20% (32 cases); index 7% high and 11% (18 cases); dielectric constant κ 4% high and 24% (8 cases, and 2 with no value); Tauc gap 22% low and 29% (27 cases). Over amorphous materials of all sorts, they were 1% high and 2% for 50 bond lengths, and 1% high and 13% for 53 coordination numbers. Between like materials the Tauc gap did no better than predicting no change. There were too few cases to judge dielectric constant κ. No formation energy or thermal conductivity was compared.", "properties": {"density": {"bar": "met", "least_change_taken_as_resolved": "10%"}, "Young's modulus": {"bar": "missed, with an error in a change of 20%, against a bar of 13% and 44% for predicting no change", "least_change_taken_as_resolved": "22%"}, "refractive index": {"bar": "missed, with an error in a change of 11%, against a bar of 3.5% and 22% for predicting no change", "least_change_taken_as_resolved": "13%"}, "mean bond length": {"bar": "missed, with an error in a change of 2.7% among films, against a bar of 2% and 22% for predicting no change", "least_change_taken_as_resolved": "4%"}, "mean coordination number": {"bar": "missed, with an error in a change of 13% (15% among films), against a bar of 10% and 69% for predicting no change", "least_change_taken_as_resolved": "17%"}}, "failed": {"Tauc gap, between like materials": "an error in a change of 29%, against a bar of 9% and 24% for predicting no change"}}, "atoms_in_the_cell": {"As": 26, "Ge": 6, "In": 6, "Se": 62}, "density_g_per_cm3": 4.66, "youngs_modulus_gpa": 20.99, "mean_coordination": 2.58, "mean_bond_length_angstrom": 2.469, "formation_energy_ev_per_atom": -0.132, "refractive_index": 2.925, "tauc_gap_ev": 1.429, "bulk_modulus_gpa": 16.736, "shear_modulus_gpa": 8.129, "hse06_gap_between_levels_at_gamma_ev": 0.579, "failures": ["It gave no response to a field. Its ε∞ was very uneven or far too large, as a level in the gap can make it, and is left out."], "structure_from_the_learned_potential": {"cubic_cell_side_angstrom": 14.143, "positions_angstrom": {"As": [[2.023, 5.481, 7.402], [0.894, 5.738, 0.782], [12.789, 6.303, 9.74], [9.207, 7.787, 8.259], [4.859, 10.172, 5.154], [0.496, 13.362, 5.514], [1.42, 9.13, 11.389], [9.204, 6.275, 1.052], [6.622, 7.134, 3.593], [5.063, 2.02, 1.75], [1.15, 3.336, 11.627], [4.574, 2.778, 7.115], [4.477, 5.869, 1.052], [7.649, 1.131, 7.277], [1.834, 10.116, 9.134], [0.677, 0.032, 10.604], [2.095, 1.39, 3.223], [6.79, 4.01, 13.453], [10.372, 0.592, 11.102], [5.44, 10.51, 8.578], [0.717, 3.645, 6.263], [0.288, 10.607, 2.656], [6.25, 12.143, 2.695], [10.869, 5.783, 6.139], [7.996, 13.907, 11.013], [3.31, 11.408, 12.205]], "Ge": [[10.108, 12.591, 6.266], [9.42, 1.07, 0.281], [11.841, 7.092, 12.654], [6.411, 11.387, 12.981], [14.054, 7.113, 5.027], [0.036, 11.499, 13.781]], "In": [[10.577, 3.36, 2.817], [11.344, 13.789, 2.983], [7.34, 3.706, 5.085], [12.74, 1.41, 14.139], [12.294, 1.207, 8.271], [12.861, 9.961, 6.045]], "Se": [[9.908, 8.003, 13.646], [8.08, 12.908, 7.526], [13.349, 1.956, 11.255], [3.229, 3.984, 8.793], [10.591, 2.954, 13.69], [11.032, 10.863, 7.576], [0.587, 13.789, 13.841], [6.181, 6.357, 13.565], [13.905, 4.844, 4.374], [0.972, 6.904, 10.653], [13.64, 7.743, 7.289], [4.011, 11.43, 3.233], [10.913, 13.396, 0.291], [3.399, 0.315, 1.471], [11.279, 0.435, 5.913], [6.921, 4.846, 2.795], [4.594, 3.069, 13.726], [3.523, 6.136, 5.563], [13.045, 3.795, 7.77], [9.006, 7.295, 5.889], [13.679, 10.637, 11.62], [8.614, 8.044, 2.546], [10.279, 5.539, 8.461], [5.619, 1.195, 8.651], [6.625, 1.185, 5.093], [12.548, 10.634, 1.14], [8.293, 11.589, 11.526], [7.429, 0.698, 13.205], [10.01, 11.822, 4.001], [7.224, 7.236, 9.541], [9.973, 3.579, 5.454], [4.966, 9.681, 12.128], [0.773, 3.412, 14.067], [2.945, 12.133, 9.908], [2.733, 6.579, 13.68], [8.795, 1.42, 2.53], [13.689, 7.583, 14.081], [3.74, 8.761, 8.64], [4.534, 11.895, 6.796], [7.231, 10.752, 0.956], [11.689, 13.201, 9.902], [1.893, 10.581, 0.781], [4.833, 7.978, 2.196], [12.028, 4.958, 11.691], [14.133, 13.01, 3.069], [7.106, 10.673, 4.429], [2.707, 0.217, 5.235], [11.736, 8.303, 10.583], [2.149, 7.79, 4.522], [11.313, 5.686, 2.067], [12.735, 1.875, 2.715], [6.099, 4.644, 7.114], [6.86, 9.164, 7.254], [10.08, 2.224, 9.436], [6.988, 3.807, 11.045], [1.086, 11.114, 5.977], [3.688, 3.237, 3.326], [0.737, 0.533, 8.26], [2.594, 1.434, 11.366], [4.852, 13.175, 12.828], [12.477, 8.458, 3.908], [8.338, 5.714, 11.036]]}}, "structure_relaxed_by_dft": {"cubic_cell_side_angstrom": 14.161, "positions_angstrom": {"As": [[1.957, 5.514, 7.522], [1.034, 5.828, 0.609], [12.41, 6.15, 9.481], [8.728, 7.998, 8.176], [4.805, 10.226, 5.027], [0.747, 13.515, 5.821], [1.285, 9.294, 11.316], [9.211, 6.147, 0.874], [6.561, 7.122, 3.417], [5.043, 2.174, 1.937], [1.218, 3.395, 11.705], [4.592, 2.898, 7.097], [4.439, 5.898, 0.811], [7.611, 1.224, 7.235], [1.771, 10.447, 9.024], [0.882, 0.019, 10.72], [2.111, 1.502, 3.499], [6.849, 3.941, 13.456], [10.039, 0.953, 11.013], [5.469, 10.541, 8.507], [0.771, 3.729, 6.218], [0.488, 10.36, 2.668], [6.434, 12.099, 2.656], [10.78, 5.882, 6.022], [7.687, 14.096, 11.227], [3.25, 11.39, 12.187]], "Ge": [[10.248, 12.73, 6.374], [9.394, 0.791, 0.38], [11.872, 7.082, 12.5], [6.393, 11.391, 12.991], [14.1, 7.265, 5.137], [0.032, 11.41, 13.83]], "In": [[10.598, 3.223, 2.907], [11.815, 13.391, 2.942], [7.312, 3.755, 4.983], [12.772, 1.075, 13.968], [12.388, 1.246, 8.398], [12.942, 10.091, 6.355]], "Se": [[9.954, 7.942, 13.57], [8.219, 13.067, 7.625], [13.492, 1.923, 11.295], [3.297, 4.045, 8.824], [10.448, 2.422, 13.137], [11.113, 11.077, 7.839], [0.716, 13.651, 13.953], [6.234, 6.29, 13.421], [13.935, 5.005, 4.408], [1.011, 7.168, 10.676], [13.811, 7.837, 7.445], [4.111, 11.642, 3.183], [10.92, 13.15, 0.319], [3.325, 0.505, 1.652], [11.577, 0.448, 6.003], [6.852, 4.813, 2.65], [4.637, 3.038, 13.835], [3.479, 6.345, 5.763], [13.106, 3.765, 7.734], [8.805, 7.215, 5.824], [13.43, 10.601, 11.734], [8.642, 7.891, 2.429], [10.237, 5.638, 8.378], [5.579, 1.213, 8.6], [6.635, 1.208, 5.026], [12.664, 10.555, 1.334], [8.209, 11.776, 11.43], [7.281, 0.57, 13.51], [10.091, 11.877, 4.141], [7.16, 7.042, 9.773], [9.97, 3.598, 5.47], [4.939, 9.701, 12.091], [0.687, 3.494, 14.076], [3.055, 12.319, 9.858], [2.771, 6.484, 13.286], [8.717, 1.438, 2.499], [13.513, 7.453, 0.041], [3.58, 8.988, 8.553], [4.752, 11.974, 6.71], [7.267, 10.638, 0.875], [11.631, 13.53, 10.486], [1.941, 10.38, 0.626], [4.785, 7.985, 2.007], [11.983, 4.908, 11.602], [0.278, 12.753, 3.335], [7.117, 10.493, 4.357], [2.954, 0.254, 5.42], [11.636, 8.267, 10.427], [2.141, 7.942, 4.549], [11.346, 5.361, 1.716], [12.731, 1.692, 2.464], [6.209, 4.688, 7.104], [6.505, 8.797, 7.212], [10.112, 2.501, 9.334], [7.025, 3.624, 11.041], [1.246, 11.222, 6.332], [3.626, 3.418, 3.475], [0.838, 0.595, 8.362], [2.7, 1.463, 11.508], [4.759, 13.125, 12.968], [12.493, 8.716, 4.146], [8.461, 5.516, 11.02]]}}, "run_times": ["melt and quench on a learned NEP in LAMMPS, and an anneal on PET-MAD-S 1.6, 6 runs (100 atoms): 750 to 812 s each on 4 vCPUs (Intel Xeon).", "r²SCAN+rVV10 relaxation in VASP, 6 runs (100 atoms): 563 to 3,351 s each on 16 vCPUs (AMD EPYC, Intel Xeon).", "r²SCAN response to a field in VASP, 2 runs (100 atoms): 2,468 to 2,662 s each on 16 vCPUs (AMD EPYC, Intel Xeon).", "r²SCAN+rVV10 force constants in VASP, 2 runs (100 atoms): 611 to 678 s each on 16 vCPUs (AMD EPYC).", "r²SCAN+rVV10 elastic constants in VASP, 6 runs (100 atoms): 860 to 1,310 s each on 16 vCPUs (AMD EPYC, Intel Xeon).", "HSE06 levels in VASP, 4 runs (100 atoms): 221 to 290 s each on 16 vCPUs (AMD EPYC).", "r²SCAN optical spectrum in VASP, 4 runs (100 atoms): 535 to 1,130 s each on 16 vCPUs (AMD EPYC, Intel Xeon).", "r²SCAN response to a field in VASP, with no result, 2 runs: 101 to 204 s each on 16 vCPUs (AMD EPYC)."]}